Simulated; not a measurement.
{"formula": "PdCu12Au3", "space_group": "P4/mmm", "property": "relaxed structure and formation energy", "method": {"name": "r²SCAN", "program": "dft", "known_error": "On alloys and other crystals with few anions or none in our tests, it missed measured formation enthalpies by 0.05 eV per atom and volumes by 1.5% on average. Its competing phases and elements may have used any of our builds. Put on one zero, their energies agreed within 0.13 meV per atom in nine of ten, but about one magnetic run in fifty ended in another state."}, "notes": ["A learned potential took the relaxation's first steps, and DFT finished it. No distortion of lower symmetry was looked for, except any that an order of spins or orbitals brings, so the crystal may be unstable against one.", "The values with spin–orbit coupling rest on a further run, with no atom moved. All the others leave it out.", "The hull is built from a list of measured and predicted phases of these elements, in the same method. Most of those were relaxed by a learned potential and then loosely by DFT, which in a few left the potential's cell as it was.", "In our tests the cohesive energies of 22 transition metals missed by 0.4 eV per atom on average, and a compound carries its elements' errors in proportion.", "The states at the Fermi level are averaged over about 0.1 eV.", "A label such as Cu1 counts that element's sites, in the structure's order.", "The formation energy is relative to fcc Pd (ferromagnetic in r²SCAN, unlike the real metal; the moments lower that metal by about 10 meV per Pd atom), fcc Cu and fcc Au.", "Our list of phases has no other structure of this formula, so none was compared."], "values": {"formation_energy_eV_per_atom": -0.061, "energy_above_hull_meV_per_atom": 0, "cohesive_energy_eV_per_atom": 3.88, "band_gap_eV": 0.0, "states_at_fermi_level_per_eV_per_atom": 0.23, "unenhanced_sommerfeld_coefficient_mJ_per_K2_per_mol_of_atoms": 0.53, "density_g_per_cm3": 11.79, "volume_Å3_per_atom": 12.85, "magnetic_order": "none", "formation_energy_with_spin_orbit_eV_per_atom": -0.07, "band_gap_with_spin_orbit_eV": 0.0, "states_at_fermi_level_with_spin_orbit_per_eV_per_atom": 0.23, "dimensions_of_bonding": 3, "is_polar": false, "nearest_neighbours_Å": {"Cu–Cu": 2.59, "Pd–Cu": 2.59, "Cu–Au": 2.64}, "neighbours": {"Pd": "12 Cu (8 at 2.59 and 4 at 2.64 Å) [cuboctahedron]", "Cu1": "8 Cu at 2.59 Å and 4 Pd at 2.64 Å [cuboctahedron]", "Cu2, Cu3 and Cu5": "4 Au at 2.64 Å and 8 Cu at 2.63 to 2.64 Å [cuboctahedron]", "Cu4": "2 Pd at 2.59 Å, 8 Cu (2 at 2.59, 2 at 2.63 and 4 at 2.64 Å) and 2 Au at 2.64 Å [cuboctahedron]", "Au1 and Au2": "12 Cu at 2.64 Å [cuboctahedron]"}, "shortest_distances_of_other_pairs_Å": {"Pd–Au": 3.66, "Pd–Pd": 3.73, "Au–Au": 3.73}, "lowest_mixture_of_other_formulas": [{"formula": "PdCu15Au4", "space_group": "P4/mmm", "share_of_atoms": 0.625, "formation_energy_eV_per_atom": -0.057, "structure_is_from": "Alexandria"}, {"formula": "PdCu9Au2", "space_group": "P4/mmm", "share_of_atoms": 0.375, "formation_energy_eV_per_atom": -0.067, "structure_is_from": "Alexandria"}], "energy_above_that_mixture_meV_per_atom": 0}, "structure": {"cell": {"a": 3.728, "c": 14.793}, "sites": [["Pd", "1a", 0, 0, 0], ["Cu", "1c", 0.5, 0.5, 0], ["Cu", "1d", 0.5, 0.5, 0.5], ["Cu", "2h", 0.5, 0.5, 0.2468], ["Cu", "4i", 0, 0.5, 0.1213], ["Cu", "4i", 0, 0.5, 0.3736], ["Au", "1b", 0, 0, 0.5], ["Au", "2g", 0, 0, 0.2475]], "relaxed_in": "r²SCAN", "before_relaxation": {"source": "a calculated one from the Alexandria database", "space_group": "P4/mmm", "cell": {"a": 3.753, "c": 15.183}, "sites": [["Pd", "1a", 0, 0, 0], ["Cu", "1c", 0.5, 0.5, 0], ["Cu", "1d", 0.5, 0.5, 0.5], ["Cu", "2h", 0.5, 0.5, 0.2469], ["Cu", "4i", 0, 0.5, 0.1209], ["Cu", "4i", 0, 0.5, 0.3735], ["Au", "1b", 0, 0, 0.5], ["Au", "2g", 0, 0, 0.2473]]}}, "notes_on_the_results": {"notes": ["The relaxed crystal is itself among the listed phases, one from Alexandria.", "No lower state came from starting with parallel spins."]}, "run_times": {"relaxation_and_ground_state": ["The learned potential PET-MAD, first guess at the structure, which DFT may not use (16 atoms): 17 s on 4 vCPUs (AMD EPYC).", "r²SCAN single point, 4 runs (16 atoms): from 22 s (196 k-points, light settings) to 49 s (196 k-points, spin-polarised, light settings) on 4 vCPUs (Intel Xeon), summing to 2.4 min.", "r²SCAN single point (16 atoms, 972 k-points): 16 s on 16 vCPUs (AMD EPYC).", "r²SCAN relaxation (16 atoms, 196 k-points, 5 steps): 10 s on 16 vCPUs (AMD EPYC).", "r²SCAN single point with band energies (16 atoms, 256 k-points, bands at 123 k-points): 18 s on 16 vCPUs (AMD EPYC).", "r²SCAN single point with density of states (16 atoms, 98 k-points, 784-point k-mesh for the density of states): 13 s on 16 vCPUs (AMD EPYC).", "r²SCAN+SOC single point with density of states (16 atoms, 98 k-points, 784-point k-mesh for the density of states): 45 s on 16 vCPUs (AMD EPYC).", "Together these used 38 vCPU-minutes."]}}